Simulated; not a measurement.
{"formula": "ZrRh4Al5", "space_group": "P4/mmm", "property": "plasma frequency and Fermi velocity", "method": {"name": "r²SCAN", "program": "The DFT code and BoltzTraP2 26.3.1", "known_error": "In our tests on 28 metals, its plasma frequencies missed the measured ones by 13% in the median and were mostly too high, most of all in the magnets Fe and FeSn, at 1.7 and 2.6 times the measured."}, "notes": ["BoltzTraP2 interpolated the bands from 952 irreducible k-points. The sums over the Fermi surface are at 300 K, without spin–orbit coupling. The plasma frequency is Drude's, unscreened. All electrons are taken to have one mean free path λ, which isn't calculated. Correlations that make electrons heavier are left out."], "values": {"plasma_frequency_eV": 3.73, "rms_fermi_velocity_1e5_m_per_s": 5.27, "resistivity_times_mean_free_path_1e-16_ohm_m2": 20.7, "lowest_plasma_frequency_eV": 3.4, "highest_plasma_frequency_eV": 3.88, "resistivity_times_mean_free_path_along_best_axis_1e-16_ohm_m2": 18.0, "resistivity_times_mean_free_path_along_worst_axis_1e-16_ohm_m2": 29.8}, "structure": {"cell": {"a": 2.979, "c": 16.152}, "sites": [["Zr", "1a", 0, 0, 0], ["Rh", "2g", 0, 0, 0.2228], ["Rh", "2g", 0, 0, 0.4079], ["Al", "1d", 0.5, 0.5, 0.5], ["Al", "2h", 0.5, 0.5, 0.1303], ["Al", "2h", 0.5, 0.5, 0.3142]], "relaxed_in": "r²SCAN", "starting_structure": "a calculated one from the Alexandria database"}, "ground_state": {"method": "r²SCAN", "program": "dft", "energy_above_hull_meV_per_atom": 26, "magnetic_order": "none"}, "notes_on_the_results": {"notes": ["The plasma frequency is 3.88 eV in the ab plane and 3.40 along c, with a root mean square of 3.73. On their own k-mesh, these sums have 0.27 states per eV and atom at the Fermi level.", "The resistivity times λ is 18.0 × 10⁻¹⁶ Ω m² in the ab plane and 29.8 along c, with a harmonic mean of 20.7."]}, "run_times": {"this_property": ["r²SCAN single point with band energies (10 atoms, 507 k-points, bands at 63 k-points): 12 s on 4 vCPUs (AMD EPYC).", "r²SCAN single point with band energies, 6 runs (10 atoms, 507 k-points): from 8 s (bands at 366 k-points) to 17 s (bands at 952 k-points) on 16 vCPUs (AMD EPYC), summing to 69 s.", "BoltzTraP2, band interpolation and Boltzmann transport, 4 runs (10 atoms, 11 bands): from 5 s (63 irreducible k-points) to 12 s (952 irreducible k-points) on 4 vCPUs (Intel Xeon), summing to 33 s.", "Together these used 21 vCPU-minutes."]}}